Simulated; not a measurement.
{"material": "amorphous La₂Sr₂O₅ on monolayer MoS₂", "family": "amorphous insulators on monolayer channels", "design": {"channel": "MoS2", "host": "La", "guest": "Sr", "share": 0.5, "nitrogen": 0}, "what": "one periodic stack of amorphous La₂Sr₂O₅ and monolayer MoS₂, with two interfaces", "formula": "La24Mo12Sr24H8O64S24", "method": "A stack is periodic, with one perfect trigonal prismatic sheet of 12 formula units between the two faces of a film of the insulator. The film was melted and quenched alone by the learned potential PET-MAD, with every mass set to 25 u, and four hydrogens on each face, which extra anions balance (two H₂O in an oxide). Restraints kept it within 21 Å, the anions apart, and each hydrogen on an anion near its face. That potential, with D3's dispersion, laid the sheet on the film and set the stack's height. Then r²SCAN+rVV10 relaxed its atoms for up to about eight steps at Γ, and r²SCAN at one other k-point lined up the sheet and the film's middle by the potentials at their atoms. The insulator's edges are medians over 6 cells of the glass alone, which PET-MAD quenched and r²SCAN relaxed. They are from PBE0 with 1/ε∞ of exact exchange, in one snapshot of PET-MAD's zero-point and 300 K vibrations. The sheet is cut from the 2H crystal, as r²SCAN+rVV10 relaxes that. Its edges are the free sheet's in HSE06, each moved as spin–orbit coupling moves r²SCAN's. The code is our DFT code, but for the crystal, the spin–orbit shifts and the glass's ε∞, which are VASP's.", "check_against_measurements": {"summary": "This method failed its check, against 20 barriers for holes by photoemission on MoS₂ and WS₂ of one or more layers. A change of insulator was 1.31 eV off (root mean square), where 0.5 was allowed and predicting no change gives 1.28. The values were 1.0 eV off, and the worst, one each of TiO₂ and ZnO, 2.5 eV. Three changes of channel on silica were 0.95 eV off, against 0.57. Six conduction edges by internal photoemission were from 0.4 eV too low to 1.4 eV too high. These figures are from before hydrogen was tethered to the anions in the melt. The channel's gap, which the barrier for electrons subtracts, is unchecked, as are the density, the permittivity and the bonds.", "properties": {}}, "caveats": ["The barriers rest on the dipoles of the film's faces, which the potential and the assumed amount of hydrogen set, and the standard errors leave that out. The potential feels no long-range field, and nothing keeps a film unpolarised. So a stack's barriers are for the film's middle, between faces whose own can differ by 2 eV. An insulator that is grown on a sheet may meet it quite differently, and its screening of the sheet's gap isn't included.", "A stack has a gap if r²SCAN gives it over 0.3 eV at its one k-point. The others are averaged in, and the mean is unsound if they are the majority.", "By our own rule, a cell is partly crystallised if its cations' strongest Bragg peak is over half a perfect crystal's. Glassy ones have 0.15 to 0.4 of it, and some lie between.", "The hybrid's gaps of these glasses can miss those of real films by about 2 eV either way. Silica's is 9.9 eV against a measured 8.9 (Afanas'ev and Stesmans, 2000).", "The quick quench leaves defects in some films, such as molecules of water, or silicon with under four anions."], "this_stack": {"electron_barrier_ev": null, "hole_barrier_ev": null, "r2scan_gap_at_one_k_point_ev": 0.062}, "mean_of_all_stacks": {"electron_barrier_ev": null, "hole_barrier_ev": null, "percent_with_a_gap": 12.5}, "partly_crystallised": false, "strongest_bragg_peak_of_the_cations": 0.374, "closest_pair_across_without_hydrogen": {"atoms": "S–O", "angstrom": 2.99}, "hydrogens_on_no_anion": 0, "oxygens_with_two_or_more_hydrogens": 0, "quench_ps": 14.4, "structure_from_learned_potential": {"lattice_angstrom": [[11.0, 0.0, 0.0], [-5.5, 9.526, 0.0], [0.0, 0.0, 27.347]], "sites_fractional": [["Mo", 0.1659, 0.6507, 0.055], ["S", 0.8323, 0.3168, 0.9986], ["S", 0.8336, 0.3155, 0.1127], ["Mo", 0.3333, 0.9839, 0.055], ["S", 0.9984, 0.6497, 0.9989], ["S", 0.0014, 0.6516, 0.1128], ["Mo", 0.164, 0.1472, 0.055], ["S", 0.8314, 0.815, 0.9998], ["S", 0.8364, 0.8195, 0.1139], ["Mo", 0.3312, 0.4816, 0.057], ["S", 0.9976, 0.1482, 0.9983], ["S", 0.9994, 0.1501, 0.1121], ["Mo", 0.4997, 0.8167, 0.0567], ["S", 0.1672, 0.4824, 0.9988], ["S", 0.161, 0.4826, 0.1113], ["Mo", 0.5014, 0.316, 0.0562], ["S", 0.1652, 0.9814, 0.9982], ["S", 0.1669, 0.9836, 0.1121], ["Mo", 0.6692, 0.6507, 0.0583], ["S", 0.3336, 0.3166, 0.9996], ["S", 0.3306, 0.312, 0.1119], ["Mo", 0.8329, 0.9823, 0.056], ["S", 0.5011, 0.6471, 0.0031], ["S", 0.4992, 0.6502, 0.1142], ["Mo", 0.6663, 0.1495, 0.0558], ["S", 0.3347, 0.8165, 0.9982], ["S", 0.332, 0.8186, 0.1115], ["Mo", 0.835, 0.483, 0.0564], ["S", 0.5004, 0.1507, 0.9985], ["S", 0.4993, 0.1486, 0.1127], ["Mo", 0.9996, 0.8164, 0.0558], ["S", 0.6694, 0.4862, 0.0013], ["S", 0.6692, 0.4821, 0.1134], ["Mo", 0.9974, 0.3149, 0.055], ["S", 0.6661, 0.9807, 0.9994], ["S", 0.6671, 0.9836, 0.1133], ["O", 0.6766, 0.7578, 0.4618], ["O", 0.1024, 0.6669, 0.6267], ["La", 0.6145, 0.561, 0.5239], ["O", 0.9385, 0.0026, 0.6014], ["La", 0.4635, 0.6489, 0.4131], ["La", 0.3161, 0.7263, 0.8427], ["Sr", 0.9962, 0.4734, 0.803], ["O", 0.3214, 0.2042, 0.3399], ["O", 0.1461, 0.0169, 0.5204], ["O", 0.5225, 0.8347, 0.3577], ["O", 0.0754, 0.4998, 0.3171], ["O", 0.5572, 0.1605, 0.754], ["La", 0.5219, 0.1905, 0.8371], ["Sr", 0.9294, 0.5406, 0.5017], ["O", 0.1766, 0.254, 0.2327], ["La", 0.0005, 0.2601, 0.4341], ["O", 0.8559, 0.6826, 0.5606], ["O", 0.4409, 0.1082, 0.4427], ["Sr", 0.5824, 0.9006, 0.5136], ["Sr", 0.0982, 0.7171, 0.274], ["O", 0.6382, 0.0108, 0.6063], ["La", 0.1407, 0.4925, 0.6753], ["O", 0.7916, 0.9836, 0.7021], ["O", 0.2201, 0.671, 0.7566], ["O", 0.48, 0.3894, 0.723], ["O", 0.9259, 0.4547, 0.415], ["O", 0.2615, 0.1529, 0.6386], ["Sr", 0.2696, 0.2499, 0.5517], ["La", 0.5048, 0.8009, 0.2744], ["La", 0.0862, 0.7565, 0.7195], ["O", 0.8701, 0.6014, 0.3179], ["Sr", 0.4712, 0.0313, 0.3599], ["O", 0.9884, 0.1044, 0.3149], ["O", 0.633, 0.0981, 0.889], ["Sr", 0.1201, 0.2357, 0.7938], ["O", 0.938, 0.4963, 0.7122], ["Sr", 0.1298, 0.938, 0.8383], ["Sr", 0.6409, 0.5587, 0.2866], ["O", 0.2101, 0.4058, 0.6022], ["La", 0.1439, 0.6263, 0.3906], ["O", 0.2262, 0.8374, 0.3504], ["O", 0.2842, 0.6865, 0.2202], ["Sr", 0.7844, 0.9598, 0.3634], ["La", 0.5582, 0.1916, 0.5952], ["O", 0.1113, 0.9463, 0.2605], ["La", 0.7739, 0.1987, 0.7124], ["O", 0.0892, 0.0073, 0.7416], ["O", 0.8771, 0.8824, 0.8442], ["La", 0.7935, 0.6176, 0.8567], ["Sr", 0.1222, 0.909, 0.5996], ["Sr", 0.1147, 0.9849, 0.354], ["O", 0.5691, 0.5484, 0.3724], ["La", 0.9681, 0.0217, 0.2418], ["O", 0.5117, 0.3757, 0.58], ["O", 0.4748, 0.6836, 0.8966], ["O", 0.3034, 0.2011, 0.8367], ["Sr", 0.192, 0.3497, 0.3195], ["La", 0.3086, 0.4679, 0.2059], ["O", 0.4063, 0.5579, 0.2777], ["O", 0.3092, 0.9318, 0.6829], ["Sr", 0.8023, 0.607, 0.4016], ["Sr", 0.4248, 0.5623, 0.7617], ["O", 0.0391, 0.389, 0.5033], ["Sr", 0.9056, 0.2203, 0.5685], ["O", 0.9951, 0.0371, 0.4205], ["O", 0.6686, 0.3193, 0.6632], ["La", 0.4504, 0.3231, 0.4091], ["O", 0.8186, 0.6938, 0.6843], ["O", 0.342, 0.7447, 0.4672], ["O", 0.5294, 0.7081, 0.569], ["La", 0.8483, 0.5327, 0.6241], ["La", 0.7088, 0.472, 0.739], ["O", 0.4942, 0.4168, 0.2135], ["La", 0.8254, 0.8408, 0.7605], ["O", 0.9107, 0.2367, 0.7764], ["O", 0.4897, 0.0221, 0.2696], ["La", 0.9191, 0.915, 0.4907], ["Sr", 0.3541, 0.41, 0.8889], ["O", 0.4542, 0.693, 0.681], ["O", 0.9526, 0.7128, 0.7869], ["O", 0.682, 0.4533, 0.4683], ["La", 0.7089, 0.8457, 0.6311], ["O", 0.2255, 0.4586, 0.4005], ["O", 0.2082, 0.3491, 0.7149], ["Sr", 0.4243, 0.4607, 0.6461], ["La", 0.3494, 0.1481, 0.7179], ["O", 0.7764, 0.3489, 0.5625], ["La", 0.8282, 0.3628, 0.3279], ["O", 0.6293, 0.3105, 0.3717], ["O", 0.3701, 0.9624, 0.5568], ["O", 0.7931, 0.17, 0.3834], ["O", 0.2309, 0.4743, 0.8312], ["O", 0.6615, 0.6186, 0.7921], ["O", 0.7515, 0.4162, 0.8174], ["O", 0.951, 0.2791, 0.6558], ["O", 0.5305, 0.8041, 0.8045], ["O", 0.824, 0.0795, 0.4939], ["O", 0.3934, 0.4398, 0.4842], ["Sr", 0.3568, 0.1662, 0.2541], ["La", 0.0515, 0.1379, 0.6702], ["O", 0.3444, 0.9421, 0.8189], ["Sr", 0.6844, 0.9099, 0.8728], ["O", 0.6558, 0.3074, 0.2596], ["Sr", 0.2727, 0.5456, 0.5263], ["O", 0.0588, 0.6767, 0.8749], ["Sr", 0.3791, 0.8125, 0.6195], ["La", 0.2647, 0.9183, 0.4797], ["O", 0.7259, 0.8381, 0.2734], ["O", 0.0266, 0.7619, 0.451], ["O", 0.5751, 0.4103, 0.8927], ["Sr", 0.4606, 0.8925, 0.739], ["Sr", 0.6976, 0.2485, 0.4504], ["H", 0.5426, 0.4083, 0.1856], ["H", 0.6839, 0.3304, 0.2261], ["H", 0.5673, 0.1145, 0.2602], ["H", 0.2884, 0.7368, 0.1908], ["H", 0.5896, 0.3964, 0.9265], ["H", 0.4647, 0.6854, 0.9316], ["H", 0.0628, 0.6612, 0.9095], ["H", 0.6759, 0.1484, 0.9186]]}, "structure_after_r2scan": {"lattice_angstrom": [[11.0, 0.0, 0.0], [-5.5, 9.526, 0.0], [0.0, 0.0, 27.347]], "sites_fractional": [["Mo", 0.1967, 0.6516, 0.057], ["S", 0.8612, 0.3164, 0.0007], ["S", 0.8624, 0.3137, 0.1152], ["Mo", 0.3636, 0.9858, 0.0572], ["S", 0.0282, 0.6497, 0.0016], ["S", 0.0322, 0.6511, 0.1155], ["Mo", 0.1937, 0.1481, 0.0573], ["S", 0.8614, 0.8139, 0.0018], ["S", 0.8654, 0.8189, 0.1163], ["Mo", 0.3624, 0.4824, 0.0582], ["S", 0.0272, 0.1474, 0.0001], ["S", 0.0283, 0.149, 0.1146], ["Mo", 0.5299, 0.8161, 0.0579], ["S", 0.1964, 0.4825, 0.0002], ["S", 0.1915, 0.4826, 0.1127], ["Mo", 0.5305, 0.3167, 0.0587], ["S", 0.1947, 0.9822, 0.0004], ["S", 0.1973, 0.9847, 0.1149], ["Mo", 0.6981, 0.6495, 0.0604], ["S", 0.3628, 0.3158, 0.0013], ["S", 0.3599, 0.3128, 0.1142], ["Mo", 0.862, 0.9821, 0.058], ["S", 0.5338, 0.6477, 0.0031], ["S", 0.5286, 0.65, 0.116], ["Mo", 0.6952, 0.1494, 0.0577], ["S", 0.3641, 0.8187, 0.0005], ["S", 0.3636, 0.8193, 0.1134], ["Mo", 0.8645, 0.4825, 0.0591], ["S", 0.5304, 0.1524, 0.0006], ["S", 0.5295, 0.1496, 0.1154], ["Mo", 0.03, 0.8169, 0.0585], ["S", 0.6998, 0.4855, 0.0034], ["S", 0.6977, 0.4813, 0.1167], ["Mo", 0.027, 0.3139, 0.0569], ["S", 0.6957, 0.9822, 0.0007], ["S", 0.6957, 0.983, 0.115], ["O", 0.6676, 0.7596, 0.4614], ["O", 0.0827, 0.6661, 0.6292], ["La", 0.6053, 0.5609, 0.5228], ["O", 0.9231, 0.0028, 0.5976], ["La", 0.4593, 0.6556, 0.4115], ["La", 0.2959, 0.7224, 0.8422], ["Sr", 0.9811, 0.4725, 0.8021], ["O", 0.3075, 0.1954, 0.3405], ["O", 0.1342, 0.0178, 0.5188], ["O", 0.517, 0.8413, 0.3544], ["O", 0.0702, 0.4979, 0.3158], ["O", 0.5413, 0.1609, 0.755], ["La", 0.5068, 0.1899, 0.8372], ["Sr", 0.9206, 0.5392, 0.5011], ["O", 0.1781, 0.2565, 0.2311], ["La", 0.9942, 0.2649, 0.4326], ["O", 0.8482, 0.6818, 0.5579], ["O", 0.4369, 0.1111, 0.4405], ["Sr", 0.5633, 0.9009, 0.5148], ["Sr", 0.0867, 0.7097, 0.2723], ["O", 0.621, 0.0087, 0.6053], ["La", 0.1202, 0.4842, 0.6732], ["O", 0.7824, 0.9846, 0.7027], ["O", 0.2091, 0.673, 0.7568], ["O", 0.4641, 0.3912, 0.723], ["O", 0.9187, 0.4527, 0.4137], ["O", 0.2461, 0.148, 0.6351], ["Sr", 0.2536, 0.2515, 0.5514], ["La", 0.4951, 0.8115, 0.2733], ["La", 0.0716, 0.7541, 0.7175], ["O", 0.8685, 0.606, 0.3181], ["Sr", 0.4673, 0.0393, 0.3576], ["O", 0.9822, 0.1021, 0.3137], ["O", 0.6328, 0.1101, 0.8907], ["Sr", 0.1105, 0.2367, 0.7923], ["O", 0.9165, 0.4849, 0.7125], ["Sr", 0.1157, 0.9397, 0.8353], ["Sr", 0.6424, 0.5696, 0.2879], ["O", 0.2041, 0.4191, 0.6016], ["La", 0.138, 0.6349, 0.3909], ["O", 0.2244, 0.8391, 0.3438], ["O", 0.2755, 0.6711, 0.2175], ["Sr", 0.7764, 0.9606, 0.3637], ["La", 0.5394, 0.1873, 0.5939], ["O", 0.0919, 0.9372, 0.258], ["La", 0.7619, 0.1996, 0.7128], ["O", 0.0794, 0.0057, 0.7428], ["O", 0.8598, 0.8779, 0.8463], ["La", 0.7825, 0.6188, 0.8572], ["Sr", 0.1039, 0.9038, 0.5967], ["Sr", 0.1008, 0.9761, 0.3548], ["O", 0.5648, 0.553, 0.3716], ["La", 0.953, 0.0208, 0.2414], ["O", 0.4975, 0.3779, 0.5791], ["O", 0.4489, 0.6937, 0.9041], ["O", 0.2919, 0.2031, 0.8409], ["Sr", 0.1873, 0.3511, 0.3192], ["La", 0.3315, 0.466, 0.2074], ["O", 0.4096, 0.5631, 0.2777], ["O", 0.2978, 0.9287, 0.6832], ["Sr", 0.7964, 0.6068, 0.4016], ["Sr", 0.4103, 0.5644, 0.7603], ["O", 0.0298, 0.3858, 0.5029], ["Sr", 0.8865, 0.2169, 0.5675], ["O", 0.984, 0.0373, 0.4207], ["O", 0.6446, 0.312, 0.6628], ["La", 0.4439, 0.3255, 0.4087], ["O", 0.8035, 0.6914, 0.6853], ["O", 0.3323, 0.7464, 0.4638], ["O", 0.5154, 0.7045, 0.5681], ["La", 0.8276, 0.5272, 0.6235], ["La", 0.6915, 0.4689, 0.7404], ["O", 0.5039, 0.3926, 0.218], ["La", 0.8096, 0.8372, 0.7603], ["O", 0.9007, 0.2379, 0.7771], ["O", 0.4989, 0.0499, 0.2651], ["La", 0.9014, 0.9253, 0.4933], ["Sr", 0.3505, 0.4181, 0.8874], ["O", 0.4619, 0.706, 0.6811], ["O", 0.9362, 0.7074, 0.7868], ["O", 0.6712, 0.45, 0.4664], ["La", 0.6891, 0.8438, 0.6317], ["O", 0.2194, 0.459, 0.3997], ["O", 0.1942, 0.3458, 0.7129], ["Sr", 0.4151, 0.4661, 0.6449], ["La", 0.3392, 0.1494, 0.7138], ["O", 0.7608, 0.3479, 0.5618], ["La", 0.825, 0.3623, 0.3262], ["O", 0.6243, 0.3171, 0.3671], ["O", 0.3522, 0.9499, 0.5559], ["O", 0.7833, 0.1699, 0.3805], ["O", 0.2215, 0.4739, 0.8308], ["O", 0.6427, 0.6143, 0.7949], ["O", 0.736, 0.4115, 0.8198], ["O", 0.9349, 0.2721, 0.6541], ["O", 0.5135, 0.7991, 0.8058], ["O", 0.8039, 0.0813, 0.4917], ["O", 0.3837, 0.4396, 0.4821], ["Sr", 0.3294, 0.1463, 0.2563], ["La", 0.0338, 0.1302, 0.6691], ["O", 0.3354, 0.945, 0.8235], ["Sr", 0.6661, 0.9102, 0.8712], ["O", 0.7033, 0.3195, 0.2425], ["Sr", 0.2654, 0.5492, 0.5239], ["O", 0.0455, 0.6776, 0.8764], ["Sr", 0.3603, 0.8071, 0.6207], ["La", 0.2549, 0.9228, 0.4784], ["O", 0.7157, 0.8443, 0.269], ["O", 0.0322, 0.7543, 0.4449], ["O", 0.5672, 0.4195, 0.9002], ["Sr", 0.4498, 0.8951, 0.7404], ["Sr", 0.691, 0.2459, 0.4493], ["H", 0.5736, 0.3604, 0.2143], ["H", 0.7574, 0.3273, 0.2134], ["H", 0.5711, 0.1427, 0.2512], ["H", 0.2754, 0.72, 0.1882], ["H", 0.5928, 0.3851, 0.9283], ["H", 0.4267, 0.6946, 0.938], ["H", 0.0519, 0.6622, 0.9109], ["H", 0.7104, 0.1916, 0.9053]]}, "definitions": "The barrier for holes is the channel's valence edge less the insulator's, and that for electrons is the insulator's conduction edge less the channel's. By our own rule, the glass's valence edge passes over one filled level for every 20 anions, which in oxides usually puts it 0.2 to 0.7 eV under the highest, and with nitrogen can put it further. Its conduction edge passes over up to as many empty levels that are spread over fewer than ten atoms.", "notes_on_the_results": {"why_null": "Most of this design's stacks have no gap, so charge can cross their interfaces and pin the line-up. The mean barriers are left null, as are those of each stack with no gap."}, "run_times": ["r²SCAN and HSE06 on the channel in our DFT code, 2 runs (3 to 12 atoms): 8 to 30 s each on 16 vCPUs (AMD EPYC, Intel Xeon).", "melt, quench and vibrations of the glass with PET-MAD, 6 runs (99 atoms): 923 to 1,396 s each on 4 vCPUs (AMD EPYC, Intel Xeon).", "r²SCAN relaxation of the glass in our DFT code, 6 runs (99 atoms): 155 to 805 s each on 16 vCPUs (AMD EPYC, Intel Xeon).", "levels of the glass in our DFT code, once with HSE06 and twice with dielectric-dependent PBE0, 6 runs (99 atoms): 366 to 593 s each on 16 vCPUs (AMD EPYC).", "melt and quench of the film with PET-MAD, 16 runs (120 atoms): 720 to 1,402 s each on 4 vCPUs (AMD EPYC, Intel Xeon).", "relaxation of the sheet on the film with PET-MAD and D3, 16 runs (156 atoms): 242 to 757 s each on 4 vCPUs (AMD EPYC, Intel Xeon).", "r²SCAN+rVV10 relaxation of the stack in our DFT code, 16 runs (156 atoms): 91 to 302 s each on 16 vCPUs (AMD EPYC)."]}